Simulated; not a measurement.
{"formula": "TaH2", "space_group": "Fm-3m", "property": "orbital make-up of the electronic states", "method": {"name": "r²SCAN, with Löwdin's projections of the states", "program": "our DFT code", "known_error": "In our tests on 61 crystals, our DFT code and VASP agreed within 0.05 eV on a centre and 1 point on a share nine times in ten, but another choice of orbitals often changes a share by 10 to 60% of itself, and typically moves a centre by 0.1 eV, or by 0.3 for an early metal's d and 0.7 for a metal's p."}, "notes": ["Our DFT code projects the states on free atoms' orbitals, made orthogonal by Löwdin's method, and our own script averages over energy, so counts and shares are approximate.", "A shell's centre is the mean energy of the middle 80% of its filled states, over all its element's atoms, and its marks are the means around their 10% and 90% points. Its count includes its share of the bonds, so a formally empty shell has one too.", "Energies are from the Fermi level, and states are counted down to −12 eV, or −17 for Ta 5d. A shell may have gaps between its marks, so its centre is a mean and needn't be a level. Weight in a distant band can pull a mark far out, and the centre too.", "Densities of states are of both spins, and are converged to about 5%, except beside narrow peaks and in dips. Those at the Fermi level are averaged over about 0.1 eV, so beside a steep edge they take in its tail.", "The rest of the states lies in shells that aren't named, such as most elements' outer s, or in no orbital, as between the atoms. Most metals' empty p shells aren't projected on, so their neighbours' counts and shares take in part of that weight.", "These states are calculated without spin–orbit coupling, which would split Ta 5d.", "The remaining notes are on the crystal's structure and ground state.", "A real form can lie above another if it is made at high pressure or temperature. DFT can also misrank two forms, as r²SCAN puts rutile above anatase, and hcp Co above bcc."], "caution": "The crystal's structure or ground state is in some doubt; see the notes after the results.", "values": {"filled_shells": {"Ta 5d": {"electrons_per_atom": 4.3, "centre_eV": -3.79, "lower_mark_eV": -8.7, "upper_mark_eV": -0.6}, "H 1s": {"electrons_per_atom": 1.0, "centre_eV": -8.04, "lower_mark_eV": -10.3, "upper_mark_eV": -6.5}}, "states_at_the_fermi_level_per_eV_per_atom": 0.34, "mean_states_per_eV_per_atom_in_ranges_from_the_fermi_level": {"−1.5 to 0 eV": 0.3, "−0.3 to 0 eV": 0.28, "0 to 0.3 eV": 0.43, "0 to 1.5 eV": 0.33}, "shares_at_the_fermi_level_percent": {"Ta 5d": 93, "H 1s": 1, "the rest": 6}, "states_at_the_fermi_level_per_eV_per_atom_of_its_element": {"Ta 5d": 0.95, "H 1s": 0.007}}, "structure": {"cell": {"a": 4.511}, "sites": [["Ta", "4a", 0, 0, 0], ["H", "8c", 0.25, 0.25, 0.25]], "relaxed_in": "r²SCAN", "starting_structure": "a calculated one from the Materials Project"}, "ground_state": {"method": "r²SCAN", "program": "our DFT code", "energy_above_hull_meV_per_atom": 45, "magnetic_order": "none"}, "notes_on_the_results": {"notes": ["Within 1.5 eV of the Fermi level the density of states, per eV and atom and averaged over about 0.1 eV, is highest (0.45) at −1.15 eV. Within 1.5 eV of the Fermi level it is lowest (0.21) at the lower end of that range.", "The remaining notes are on the crystal's structure and ground state.", "Another structure of this formula, one from OQMD in space group P6_3mc, lies 35 meV per atom below the crystal."]}, "run_times": {"this_property": ["Our DFT code, r²SCAN single point with density of states (3 atoms, 14×14×14 k-mesh, 25×25×25 k-mesh for the density of states): 5 s on 4 vCPUs (AMD EPYC)."]}}